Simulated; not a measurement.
{"material": "amorphous SiO₂/largely crystalline HfO₂ with an oxide layer of Gd, at 10.9×10¹⁴ cations/cm²", "family": "thinner and thicker dipole layers between amorphous silica and largely crystalline hafnia", "design": {"dopant": "Gd", "codopant": null, "share": 50, "cations": 12}, "added_cations_1e14_per_cm2": {"Gd": 10.88}, "method": "Learned potentials made this structure. NEP89 quenched the two films, and PET-MAD relaxed them, and then, with every mass set to 25 u, melted the middle of the stack at 5000 K, held it at 3200 K for 4.5 ps, cooled it to 1400 K in 9 ps and then to 100 K, and relaxed it. r²SCAN in VASP at 420 eV (PAW, Γ point, dipole correction) then relaxed it for up to 12 steps, towards 0.12 eV/Å. Atoms tagged 0 stayed where the potentials put them, and those tagged 2 moved as one body. A threshold shift is the vacuum step of a blank, which is the same stack with a layer of HfO₂, less this stack's. The learned potential is poor for open 4f shells, so it melted Y in place of Gd, and only the DFT relaxation tells the two apart. There Gd is trivalent, with its 4f electrons held in the core, so their levels are left out of the gap. Our DFT code has no PAW file of Eu, Gd or Yb with 4f in the core, so VASP calculated these cells. The undoped ones are our DFT code's. The blank's layer has as many cations as this one. What HSE06 adds to the blank is taken from a blank with eight. No cell was tested for whether bonds still join the silica to the hafnia.", "check_against_measurements": "At this dose the method failed its check. With La, Al and Y, mean shifts from the blank were 0.37 V off, where predicting no shift gives 0.29, though the three came out in the measured order. From the stack with no layer, which wasn't the check's zero, they were 0.20 V off. The measured values were interpolated or scaled from other doses, and the other elements and quantities are unchecked at this one. Measured with Gd alone, in other stacks: about −0.35 V from a cap of unknown dose, though +0.11 V without the gate's silicon overlayer (Caraveo-Frescas et al., Applied Physics Letters, 2012).", "limits": "There is no silicon channel, gate metal or fixed charge, and the layer was put at the interface by hand. The potentials have no explicit long-range electrostatics. PET-MAD's energies favour large dipoles more than r²SCAN's do, so it probably exaggerates differences between layers. The slab's free faces can set its gap. The melt's height is fixed by an assumed volume for each oxide, which the added thickness mostly repeats.", "note": "This is one small glass. Its step scatters from glass to glass by 0.6 to 1.2 V, depending on the layer, so only the mean of many is a prediction. A state's shares are of its weight inside VASP's PAW spheres, and another division would give other shares.", "zero_of_the_shifts": "The blank only adds HfO₂ to HfO₂, which should shift nothing, yet its vacuum step lies 0.41 ± 0.05 V from that of the stack with no layer, for an unknown cause. So the zero of these shifts is unsure by about that much, and those from the blank were mostly more negative than the measured ones.", "threshold_shift_of_all_cells_V": {"mean": -0.701, "standard_error": 0.078, "cells": 128, "mean_from_the_stack_with_no_layer": -0.291}, "r2SCAN": {"vacuum_step_hafnia_less_silica_eV": -1.996, "slab_gap_eV": 4.132, "highest_filled_state_shares": {"Si": 0.01, "O": 0.95, "Hf": 0.02, "Gd": 0.03}, "lowest_empty_state_shares": {"Si": 0.0, "O": 0.15, "Hf": 0.85, "Gd": 0.0}, "threshold_shift_V": 0.06, "largest_force_left_eV_per_angstrom": 0.47, "dopants": {"Gd": {"effective_coordination_number": 5.69, "oxygen_bond_angstrom": 2.326, "share_of_its_oxygens_on_Si": 0.48, "share_of_its_oxygens_on_Hf": 0.52}}, "Si_O_Si_bridges": 39, "oxygens_on_one_Si": 18, "O_O_bonds": 0}, "structure_from_the_learned_potentials": {"cell_angstrom": [10.5, 10.5, 31.0], "elements": "Si O Si Si Si O O Si O O Si O O O O O Si O Si O O O O Si O Si Si O O O O Si O O O Si Si Si O O O Si Si Si Si O Si O O O O O O Si O O Si O O O O O O O O O Si O O Si O O Hf Hf O O O O Hf O Hf O O O O O O O Hf O O O O Hf Hf O O O Hf Hf O O Hf Hf O O O Hf O O O O O O O Hf Hf O Hf O O O O O O O O Hf O Hf O Hf Hf O O Hf O Hf O Hf O Hf Hf O O Gd O Gd Gd Gd Gd O O O O O O Gd O Gd O Gd O O Gd Gd Gd O O O O Gd O O", "tags": "000101000001100001110101011000110100001110110110101011000011010011101011212221211122111211212222122122212211221122212211112211121211211221221111111111111111111111111111111111", "positions_angstrom": [[4.517, 4.554, 6.323], [3.075, 4.313, 7.016], [4.161, 9.939, 6.34], [7.428, 7.826, 12.416], [8.043, 7.101, 6.406], [4.209, 0.635, 10.396], [4.951, 3.144, 5.666], [3.866, 0.668, 8.821], [1.1, 3.578, 8.683], [8.564, 9.489, 8.772], [5.426, 1.963, 6.683], [10.262, 10.169, 10.822], [7.347, 4.047, 11.978], [9.339, 2.092, 8.411], [1.422, 2.11, 6.576], [8.844, 5.83, 5.809], [1.598, 0.598, 7.156], [8.122, 6.569, 13.194], [3.85, 9.901, 11.438], [7.688, 0.295, 11.13], [9.036, 8.365, 6.468], [1.27, 8.613, 15.526], [6.899, 2.22, 7.249], [9.424, 5.758, 13.727], [2.257, 0.732, 8.635], [4.878, 7.018, 11.013], [8.697, 9.762, 10.424], [7.51, 6.721, 7.903], [4.508, 1.939, 8.037], [8.569, 0.456, 6.514], [3.545, 6.277, 11.559], [10.477, 7.688, 15.533], [5.689, 4.797, 7.43], [3.031, 6.381, 14.166], [2.621, 10.382, 6.121], [6.006, 6.187, 8.202], [9.541, 4.578, 6.525], [8.461, 1.982, 7.03], [4.561, 8.597, 10.8], [5.558, 6.25, 9.756], [8.295, 8.295, 11.137], [9.264, 9.726, 7.304], [3.273, 5.378, 12.906], [6.091, 5.549, 16.918], [1.624, 3.633, 7.13], [2.261, 9.535, 11.569], [1.019, 0.122, 11.772], [5.227, 0.574, 5.868], [6.014, 7.033, 12.174], [0.638, 4.596, 6.265], [2.241, 4.157, 12.759], [5.017, 7.252, 7.481], [0.654, 0.126, 13.373], [3.732, 6.996, 15.518], [9.304, 4.631, 8.158], [4.519, 5.859, 5.332], [5.155, 7.275, 5.855], [0.322, 10.137, 7.349], [7.562, 9.085, 18.047], [4.237, 8.553, 15.226], [6.736, 7.377, 5.471], [8.764, 4.872, 14.878], [4.384, 8.617, 5.433], [4.37, 9.854, 7.98], [0.007, 6.862, 14.124], [9.651, 3.403, 10.573], [8.843, 3.577, 11.95], [8.979, 3.137, 6.008], [5.164, 6.12, 15.627], [10.008, 3.449, 9.043], [4.294, 0.057, 12.86], [9.933, 4.679, 12.627], [3.802, 2.89, 24.148], [2.247, 6.569, 21.363], [9.045, 1.479, 23.663], [3.804, 1.518, 25.622], [2.055, 4.008, 23.846], [4.051, 9.578, 18.314], [0.303, 2.893, 24.143], [7.357, 2.385, 21.932], [3.925, 9.32, 20.204], [1.754, 5.204, 20.013], [5.55, 1.479, 23.662], [3.8, 6.778, 25.593], [3.766, 2.705, 22.086], [0.302, 7.655, 21.848], [5.956, 0.001, 20.416], [2.057, 9.264, 23.834], [5.405, 1.658, 21.504], [2.21, 2.53, 19.96], [7.302, 4.338, 25.667], [7.121, 5.457, 21.278], [3.799, 4.336, 25.668], [0.305, 8.148, 24.114], [5.55, 5.486, 25.232], [9.051, 4.005, 23.851], [8.66, 5.231, 18.345], [3.808, 9.574, 25.652], [9.055, 0.223, 25.24], [8.896, 7.221, 17.867], [5.55, 4.006, 23.856], [0.304, 4.338, 25.661], [7.305, 8.144, 24.118], [2.029, 2.307, 16.583], [0.302, 6.778, 25.586], [5.548, 6.733, 23.64], [0.342, 0.123, 21.853], [8.909, 6.49, 21.571], [5.56, 9.262, 23.837], [2.054, 6.738, 23.636], [3.804, 7.918, 21.994], [1.947, 10.32, 19.984], [7.3, 1.52, 25.624], [0.306, 9.575, 25.652], [0.304, 1.519, 25.613], [9.218, 1.413, 21.546], [3.806, 8.145, 24.116], [7.3, 6.778, 25.595], [0.506, 3.638, 19.93], [2.186, 7.924, 19.906], [9.714, 4.902, 20.928], [6.646, 4.189, 16.2], [9.046, 6.734, 23.637], [7.309, 9.575, 25.657], [3.844, 0.245, 21.655], [7.308, 8.012, 21.975], [5.542, 2.851, 19.891], [2.054, 5.486, 25.225], [8.917, 7.612, 19.892], [7.3, 2.892, 24.149], [0.379, 2.664, 21.94], [7.224, 9.055, 20.067], [9.052, 5.486, 25.227], [10.444, 6.591, 16.754], [8.86, 10.248, 20.408], [5.557, 0.224, 25.241], [2.058, 1.481, 23.661], [2.111, 1.283, 21.519], [9.055, 9.263, 23.835], [2.058, 0.224, 25.238], [2.755, 1.913, 14.548], [0.29, 9.202, 20.367], [5.521, 6.643, 21.546], [5.526, 7.877, 19.987], [7.158, 8.993, 13.507], [6.565, 4.608, 13.92], [7.147, 6.804, 16.854], [9.368, 3.848, 16.736], [7.509, 3.905, 19.782], [7.352, 0.761, 13.23], [3.792, 4.048, 19.274], [0.373, 2.8, 15.468], [4.628, 4.504, 13.099], [1.728, 1.592, 11.644], [1.938, 0.38, 16.636], [10.406, 9.095, 18.321], [2.988, 6.884, 16.906], [6.513, 8.67, 15.675], [9.247, 2.481, 19.854], [2.151, 8.797, 17.66], [3.872, 2.871, 17.192], [5.986, 2.108, 16.395], [4.014, 5.47, 21.109], [9.04, 2.252, 12.889], [8.91, 0.05, 17.173], [2.512, 10.127, 14.534], [0.73, 2.639, 13.378], [7.098, 0.226, 15.646], [9.082, 8.522, 15.892], [0.756, 3.343, 17.926], [5.954, 2.336, 14.085], [3.912, 2.39, 12.818], [5.566, 5.188, 18.376], [8.068, 2.113, 17.302]]}, "structure_after_r2SCAN": {"cell_angstrom": [10.5, 10.5, 31.0], "elements": "Si O Si Si Si O O Si O O Si O O O O O Si O Si O O O O Si O Si Si O O O O Si O O O Si Si Si O O O Si Si Si Si O Si O O O O O O Si O O Si O O O O O O O O O Si O O Si O O Hf Hf O O O O Hf O Hf O O O O O O O Hf O O O O Hf Hf O O O Hf Hf O O Hf Hf O O O Hf O O O O O O O Hf Hf O Hf O O O O O O O O Hf O Hf O Hf Hf O O Hf O Hf O Hf O Hf Hf O O Gd O Gd Gd Gd Gd O O O O O O Gd O Gd O Gd O O Gd Gd Gd O O O O Gd O O", "tags": "000101000001100001110101011000110100001110110110101011000011010011101011212221211122111211212222122122212211221122212211112211121211211221221111111111111111111111111111111111", "positions_angstrom": [[4.517, 4.554, 6.323], [3.075, 4.313, 7.016], [4.161, 9.939, 6.34], [7.538, 7.777, 12.552], [8.043, 7.101, 6.406], [4.25, 0.604, 10.387], [4.951, 3.144, 5.666], [3.866, 0.668, 8.821], [1.1, 3.578, 8.683], [8.564, 9.489, 8.772], [5.426, 1.963, 6.683], [10.343, 10.062, 10.846], [7.541, 3.952, 11.93], [9.339, 2.092, 8.411], [1.422, 2.11, 6.576], [8.844, 5.83, 5.809], [1.598, 0.598, 7.156], [8.316, 6.478, 13.225], [3.964, 9.832, 11.399], [7.796, 0.289, 11.162], [9.036, 8.365, 6.468], [1.805, 8.364, 15.438], [6.899, 2.22, 7.249], [9.742, 5.717, 13.521], [2.257, 0.732, 8.635], [5.006, 6.957, 11.063], [8.752, 9.717, 10.443], [7.51, 6.721, 7.903], [4.508, 1.939, 8.037], [8.569, 0.456, 6.514], [3.634, 6.237, 11.569], [10.936, 7.56, 15.332], [5.689, 4.797, 7.43], [3.381, 6.175, 14.192], [2.621, 10.382, 6.121], [6.006, 6.187, 8.202], [9.541, 4.578, 6.525], [8.461, 1.982, 7.03], [4.697, 8.531, 10.802], [5.623, 6.206, 9.77], [8.341, 8.283, 11.229], [9.264, 9.726, 7.304], [3.467, 5.244, 12.872], [6.642, 5.483, 16.836], [1.624, 3.633, 7.13], [2.377, 9.487, 11.542], [1.091, 0.016, 11.799], [5.227, 0.574, 5.868], [6.141, 6.959, 12.232], [0.638, 4.596, 6.265], [2.405, 4.036, 12.833], [5.017, 7.252, 7.481], [0.79, -0.053, 13.415], [4.149, 6.768, 15.489], [9.304, 4.631, 8.158], [4.519, 5.859, 5.332], [5.155, 7.275, 5.855], [0.322, 10.137, 7.349], [8.35, 9.025, 17.967], [4.496, 8.386, 15.304], [6.736, 7.377, 5.471], [9.378, 4.635, 14.663], [4.384, 8.617, 5.433], [4.37, 9.854, 7.98], [0.32, 6.858, 13.854], [9.734, 3.15, 10.549], [9.042, 3.488, 11.933], [8.979, 3.137, 6.008], [5.655, 6.02, 15.558], [10.008, 3.449, 9.043], [4.458, -0.05, 12.823], [10.154, 4.693, 12.335], [4.695, 2.626, 23.92], [3.124, 6.383, 21.207], [9.938, 1.215, 23.435], [4.697, 1.254, 25.394], [2.947, 3.744, 23.618], [5.109, 9.222, 18.014], [1.196, 2.629, 23.916], [8.24, 2.115, 21.696], [4.821, 9.069, 19.962], [2.55, 4.929, 20.027], [6.443, 1.215, 23.434], [4.692, 6.514, 25.365], [4.615, 2.47, 21.805], [1.164, 7.409, 21.638], [6.793, -0.234, 20.219], [2.95, 9.0, 23.606], [6.272, 1.399, 21.288], [2.903, 2.208, 19.641], [8.195, 4.074, 25.439], [7.95, 5.209, 21.104], [4.692, 4.072, 25.44], [1.198, 7.884, 23.886], [6.443, 5.222, 25.004], [9.944, 3.741, 23.624], [9.194, 5.175, 18.21], [4.701, 9.31, 25.424], [9.948, -0.041, 25.012], [9.509, 7.166, 17.671], [6.443, 3.742, 23.628], [1.197, 4.074, 25.433], [8.198, 7.88, 23.89], [2.578, 2.066, 16.591], [1.194, 6.514, 25.358], [6.441, 6.469, 23.412], [1.281, -0.109, 21.614], [9.73, 6.221, 21.337], [6.452, 8.998, 23.609], [2.947, 6.474, 23.408], [4.706, 7.738, 21.78], [2.863, 10.038, 19.724], [8.192, 1.256, 25.396], [1.199, 9.311, 25.424], [1.197, 1.255, 25.385], [10.125, 1.166, 21.362], [4.699, 7.881, 23.888], [8.192, 6.514, 25.367], [1.291, 3.432, 19.736], [3.08, 7.671, 19.716], [10.417, 4.559, 20.71], [7.237, 4.163, 16.073], [9.939, 6.47, 23.409], [8.202, 9.311, 25.43], [4.71, 0.006, 21.402], [8.178, 7.739, 21.797], [6.346, 2.517, 19.63], [2.947, 5.222, 24.997], [9.747, 7.398, 19.71], [8.192, 2.628, 23.921], [1.266, 2.427, 21.757], [8.092, 8.854, 19.944], [9.945, 5.222, 24.999], [10.862, 6.339, 16.443], [9.709, 9.958, 20.414], [6.45, -0.04, 25.013], [2.951, 1.217, 23.433], [2.977, 1.032, 21.266], [9.947, 8.999, 23.607], [2.95, -0.04, 25.01], [2.911, 1.889, 14.567], [1.138, 8.951, 20.162], [6.402, 6.401, 21.33], [6.424, 7.65, 19.798], [7.282, 8.883, 13.706], [6.785, 4.56, 13.848], [7.646, 6.775, 16.82], [9.924, 3.849, 16.626], [8.359, 3.554, 19.577], [7.546, 0.666, 13.309], [4.539, 3.798, 19.279], [0.448, 1.811, 15.808], [4.857, 4.381, 12.895], [1.765, 1.516, 11.751], [2.753, 0.156, 16.615], [11.19, 8.918, 18.188], [3.45, 6.507, 16.883], [6.692, 8.762, 16.142], [10.181, 2.115, 19.617], [2.939, 8.58, 17.507], [4.378, 2.653, 17.132], [6.515, 2.12, 16.543], [4.851, 5.264, 21.024], [9.221, 2.23, 12.982], [9.631, 0.214, 16.871], [2.811, 9.981, 14.449], [0.858, 2.446, 13.593], [7.612, 0.258, 15.739], [9.653, 8.462, 15.817], [1.435, 3.44, 17.698], [6.15, 2.244, 14.123], [4.092, 2.312, 12.759], [6.114, 5.02, 18.256], [8.574, 2.204, 17.45]]}, "run_times": ["melt and quench of 2 cells with the learned potential PET-MAD, 64 runs (174 atoms): 2,160 to 6,438 s each on 4 vCPUs (AMD EPYC, Intel Xeon).", "r²SCAN relaxation in VASP, 128 runs (174 atoms): 1,332 to 7,507 s each on 16 vCPUs (AMD EPYC, Intel Xeon).", "HSE06 single point in VASP, 4 runs (174 atoms): 1,498 to 1,744 s each on 16 vCPUs (AMD EPYC)."]}